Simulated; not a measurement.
{"formula": "Zr6FeSb2", "space_group": "P-62m", "property": "phonon-limited electrical resistivity", "method": {"name": "An attempt at harmonic phonons and their coupling to the electrons by linear response in r²SCAN, without spin–orbit coupling, and then at the Boltzmann equation, whose result our own script scales to the converged plasma energy", "program": "dft", "known_error": "In our tests it gave 0.35 to 1.6 times the measured resistivities of 37 compounds, and typically 0.85 times."}, "notes": ["Spin fluctuations are left out, and if they are strong here they would add to the resistivity.", "The remaining notes are on the crystal's structure and ground state.", "r²SCAN can give a metal moments that are too large, or that the real one lacks, and can choose the wrong order."], "caution": "Some of these results are doubtful; see the notes after them.", "structure": {"cell": {"a": 7.773, "c": 3.699}, "sites": [["Zr", "3f", 0.4039, 0, 0], ["Zr", "3g", 0.7605, 0, 0.5], ["Fe", "1a", 0, 0, 0], ["Sb", "2d", "1/3", "2/3", 0.5]], "relaxed_in": "r²SCAN", "starting_structure": "a calculated one from the Materials Project"}, "values": {"resistivity_300K_microohm_cm": null}, "ground_state": {"method": "r²SCAN", "program": "dft", "energy_above_hull_meV_per_atom": 0, "magnetic_order": "antiferromagnetic"}, "notes_on_the_results": {"notes": ["No value is given. The ground state has moments, which a run in PBEsol didn't keep, and this calculation is of the crystal without them.", "The run's numbers follow all the same. They may be far off.", "The DFT code relaxed the crystal again in r²SCAN, where its volume is 1.1% smaller and its cell's proportions change by 3%. Linear response gave its harmonic phonons and their coupling to the electrons, on a mesh that stands for a supercell 14 Å wide. The electrons' smearing of 0.4 eV, with which the phonons were calculated, can hide a weak charge-density wave. For the sums over the Fermi surface, the phonons and their coupling were interpolated onto a much denser mesh.", "By the Boltzmann equation, phonons give a perfect crystal 165 μΩ cm at 300 K, as the inverse of its mean conductivity. It is 339 in the plane of a and b, and 81.8 along c.", "Carriers, in r²SCAN: a plasma energy of 2.95 eV, 0.84 states per eV per atom at the Fermi level, and a root mean square speed of 0.29 × 10⁶ m/s. The plasma energy is a root mean square over directions. It is 1.79 in the plane of a and b, and 4.43 along c.", "Scattering: λ = 1.09, and λ_tr = 1.28 with each collision counted by how much it turns the current. Half of λ_tr comes from phonons under 9.0 meV. The lifetime, by Drude's formula, is 3.40 fs.", "In μΩ cm, the resistivity is 1207 λ_tr over the square of the plasma energy in eV, times 0.98 for how fully 300 K excites the phonons, and times 0.95 for the rest: the current favours the states that scatter least, and the bands change within kT of the Fermi level. With only the temperature and the phonons' excitation changed, as in Ziman's formula, it rises by 0.347% per K at 300 K, and falls to 33 μΩ cm at 77 K, where that formula errs high. Half of the resistivity at 77 K comes from phonons under 8.0 meV.", "The mean free path, weighted by the current, is 1.25 nm. That is so short that a real crystal's resistivity would begin to saturate, below this value. A square wire 8 nm wide along c, the best of three directions at right angles, would have 86.3 μΩ cm, if its walls scatter every electron diffusely. Wires in other directions may differ: in our two tests on cubic metals, they gave up to 7% more in NiAl, and about twice as much in ReO₃.", "By Drude's formula, the resistivity is scaled from the plasma energy on the Fermi surface's mesh to the converged one. The mean free path isn't scaled, and its change with the mesh isn't given. With an eighth of the points on the mesh for the Fermi surface, the resistivity comes out 8% lower, and changes by up to 9% along single directions, and the wire's differs by 16%. That is usually mostly the coarser mesh's own error, and no error bar. The full mesh's density of states is within 3% of the converged one. The phonons' own mesh wasn't refined."]}, "run_times": {"this_property": ["r²SCAN single point, 2 runs (9 atoms): 10 s (54 k-points) and 31 s (686 k-points) on 4 vCPUs (AMD EPYC).", "r²SCAN relaxation (9 atoms, 250 k-points, 6 steps): 35 s on 4 vCPUs (AMD EPYC).", "r²SCAN DFPT electron–phonon coupling with its ground state, Boltzmann resistivity and Eliashberg equations (9 atoms, 128 k-points, 16-point q-mesh, 3,456-point fine k- and q-mesh): 69 min on 60 vCPUs (Intel Xeon).", "Together these used 69 vCPU-hours."]}}